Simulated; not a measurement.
{"material": "amorphous Sb₃₉Ge₂₈Se₃₃", "family": "infrared chalcogenide glasses", "design": {"base": "Sb", "second": "Ge", "second_percent": 28, "third": "Se", "third_percent": 33, "fourth": null, "fourth_percent": 0}, "nominal_atomic_percent": {"Ge": 28.0, "Sb": 39.0, "Se": 33.0}, "method": "One cell of this glass, which learned potentials quenched from the melt and DFT then relaxed. One cell's values scatter about the glass's. The melts were cooled under a load, which was chosen to bring six trial glasses near their measured densities. So fast a quench leaves more disorder than a real glass has, and the composition may really crystallise or unmix. VASP then calculated the cells in r²SCAN+rVV10 at one k-point, without spin. A cell counts as relaxed if no force is over 0.15 eV/Å. A learned potential proposes how the ions follow a strain or a field, and directions in which it slides are pinned. That can leave one cell's modulus a fifth too high. The moduli are Voigt's averages, an upper bound. Neighbours are counted within 0.4 Å of the sum of their covalent radii but not across four-membered rings, and their means are over the atoms. The mean bond length averages each kind of bond's median. The formation energy is from the elements' crystals and molecules, whose runs had their own cutoff and k-meshes, with no correction. The electrons' responses are plain r²SCAN's. The spectrum is of independent electrons on a finer mesh, with the empty bands raised by HSE06's shift. Tauc's line is fitted where α is 100,000 to 400,000 per cm. The index is at 1550 nm, from that spectrum alone. The index leaves out the defects' absorption, below the Tauc gap or under 0.25 eV in r²SCAN. A nearly gapless cell's index can be a fifth from the others'.", "check_against_measurements": {"summary": "Against measurements on chalcogenide films and glasses, this method's mean error, and its root-mean-square error in a change, were: density 3% low and 4% (32 cases, and 1 with no value); Young's modulus 14% low and 20% (32 cases); index 7% high and 11% (18 cases); dielectric constant κ 4% high and 24% (8 cases, and 2 with no value); Tauc gap 22% low and 29% (27 cases). Over amorphous materials of all sorts, they were 1% high and 2% for 50 bond lengths, and 1% high and 13% for 53 coordination numbers. Between like materials the Tauc gap did no better than predicting no change. There were too few cases to judge dielectric constant κ. No formation energy or thermal conductivity was compared.", "properties": {"density": {"bar": "met", "least_change_taken_as_resolved": "10%"}, "Young's modulus": {"bar": "missed, with an error in a change of 20%, against a bar of 13% and 44% for predicting no change", "least_change_taken_as_resolved": "22%"}, "refractive index": {"bar": "missed, with an error in a change of 11%, against a bar of 3.5% and 22% for predicting no change", "least_change_taken_as_resolved": "13%"}, "mean bond length": {"bar": "missed, with an error in a change of 2.7% among films, against a bar of 2% and 22% for predicting no change", "least_change_taken_as_resolved": "4%"}, "mean coordination number": {"bar": "missed, with an error in a change of 13% (15% among films), against a bar of 10% and 69% for predicting no change", "least_change_taken_as_resolved": "17%"}}, "failed": {"Tauc gap, between like materials": "an error in a change of 29%, against a bar of 9% and 24% for predicting no change"}}, "atoms_in_the_cell": {"Ge": 27, "Sb": 38, "Se": 32}, "density_g_per_cm3": 5.387, "youngs_modulus_gpa": 30.677, "mean_coordination": 3.072, "mean_bond_length_angstrom": 2.645, "formation_energy_ev_per_atom": -0.014, "refractive_index": 4.697, "tauc_gap_ev": 0.539, "bulk_modulus_gpa": 19.909, "shear_modulus_gpa": 12.338, "hse06_gap_between_levels_at_gamma_ev": 0.583, "failures": ["It gave no response to a field. Its gap in r²SCAN is under 0.25 eV, which is too narrow for a finite field."], "structure_from_the_learned_potential": {"cubic_cell_side_angstrom": 14.022, "positions_angstrom": {"Ge": [[12.205, 6.738, 2.18], [6.438, 7.713, 3.205], [4.42, 13.817, 13.688], [9.963, 8.991, 9.903], [10.054, 13.139, 6.699], [5.889, 1.129, 7.854], [7.995, 10.234, 9.257], [12.749, 11.772, 8.796], [9.534, 13.739, 4.391], [3.812, 7.108, 5.529], [13.558, 4.252, 7.086], [11.592, 1.003, 0.753], [8.747, 0.02, 12.405], [0.47, 2.399, 2.613], [10.842, 9.69, 0.786], [3.707, 11.111, 1.396], [2.372, 0.734, 2.348], [9.386, 1.996, 9.153], [1.904, 5.104, 0.885], [8.079, 12.263, 7.859], [8.299, 3.511, 12.183], [2.764, 7.728, 3.347], [4.898, 11.659, 9.311], [11.085, 10.37, 11.508], [2.111, 13.793, 8.398], [3.893, 6.239, 9.008], [13.35, 9.882, 12.415]], "Sb": [[4.932, 2.63, 10.185], [12.63, 0.35, 3.118], [9.315, 4.668, 8.097], [3.39, 9.382, 9.265], [0.535, 12.713, 5.322], [0.297, 4.024, 9.764], [9.538, 9.505, 3.05], [11.543, 8.077, 7.979], [2.679, 1.723, 6.559], [4.944, 9.373, 6.455], [2.859, 3.752, 8.557], [5.872, 6.229, 12.634], [5.305, 5.05, 6.354], [6.671, 11.294, 11.303], [10.79, 7.159, 14.011], [11.64, 3.685, 0.292], [0.607, 7.468, 1.244], [2.891, 9.423, 13.477], [5.022, 8.895, 11.654], [13.16, 10.971, 0.808], [6.752, 8.114, 8.233], [3.43, 4.695, 12.618], [0.828, 13.775, 12.118], [6.301, 5.172, 9.98], [13.773, 0.202, 9.475], [7.555, 5.739, 4.681], [4.644, 3.093, 4.324], [5.613, 12.508, 6.827], [3.101, 10.346, 3.911], [1.516, 11.026, 11.438], [1.854, 6.339, 10.87], [13.314, 7.248, 12.591], [0.278, 6.022, 5.189], [2.098, 4.342, 3.519], [12.263, 13.144, 13.083], [11.214, 5.854, 9.947], [7.285, 2.024, 1.578], [6.946, 0.335, 4.152]], "Se": [[4.535, 7.362, 1.762], [10.897, 12.172, 3.267], [9.157, 7.056, 11.046], [10.291, 1.95, 11.477], [2.101, 12.872, 0.832], [2.007, 11.677, 7.281], [8.691, 7.481, 6.644], [6.165, 4.336, 2.604], [11.424, 7.966, 4.067], [5.761, 12.254, 1.126], [0.107, 2.043, 6.156], [0.524, 3.153, 0.25], [4.224, 1.759, 1.229], [2.978, 13.617, 4.361], [11.235, 4.364, 6.387], [10.768, 1.752, 4.197], [1.848, 7.201, 6.889], [10.771, 12.265, 10.096], [9.445, 10.742, 13.202], [8.903, 3.982, 0.548], [7.652, 0.148, 9.391], [7.448, 2.026, 6.11], [3.697, 13.548, 10.169], [11.945, 4.435, 2.778], [9.319, 0.205, 0.847], [6.26, 9.891, 4.174], [8.041, 7.915, 1.501], [11.056, 0.934, 7.824], [0.469, 10.566, 3.966], [6.719, 1.564, 12.578], [11.865, 11.555, 6.55], [13.524, 9.491, 9.092]]}}, "structure_relaxed_by_dft": {"cubic_cell_side_angstrom": 14.111, "positions_angstrom": {"Ge": [[12.294, 6.857, 2.141], [6.537, 7.684, 3.291], [4.696, 13.975, 13.624], [9.909, 9.028, 10.019], [10.127, 13.126, 6.674], [5.787, 1.123, 7.664], [7.953, 10.269, 9.279], [12.769, 11.756, 8.827], [9.74, 13.789, 4.333], [3.923, 7.096, 5.561], [13.522, 4.313, 7.158], [11.836, 1.061, 0.674], [9.186, 13.908, 12.527], [0.581, 2.505, 2.6], [10.891, 9.804, 0.766], [3.684, 11.258, 1.364], [2.496, 0.785, 2.361], [9.46, 1.9, 9.176], [1.868, 5.274, 1.026], [8.107, 12.317, 7.856], [8.303, 3.287, 12.297], [2.794, 7.73, 3.406], [4.825, 11.783, 9.305], [11.098, 10.416, 11.589], [2.072, 13.925, 8.45], [3.904, 6.05, 8.898], [13.388, 9.958, 12.536]], "Sb": [[4.176, 3.045, 11.62], [12.886, 0.294, 3.007], [9.181, 4.482, 8.214], [3.515, 9.366, 9.269], [0.642, 12.852, 5.272], [0.077, 4.292, 9.837], [9.635, 9.554, 3.085], [11.453, 7.932, 8.152], [2.642, 1.89, 6.814], [4.956, 9.395, 6.544], [2.742, 3.595, 9.157], [5.947, 6.506, 12.694], [5.495, 5.112, 6.56], [6.663, 11.435, 11.296], [10.848, 7.245, 14.039], [11.788, 3.776, 0.22], [0.621, 7.675, 1.287], [2.862, 9.552, 13.492], [5.06, 9.093, 11.699], [13.196, 11.164, 0.803], [6.792, 8.059, 8.243], [3.221, 5.553, 12.706], [0.888, 13.834, 12.107], [6.088, 4.884, 10.313], [13.766, 0.115, 9.525], [7.785, 5.88, 4.89], [4.907, 3.117, 4.52], [5.657, 12.576, 6.818], [3.23, 10.386, 3.918], [1.432, 11.066, 11.392], [1.667, 6.815, 10.511], [13.452, 7.29, 12.73], [0.231, 5.971, 5.154], [2.195, 4.455, 3.643], [12.354, 13.251, 13.052], [10.937, 5.748, 10.167], [7.325, 1.987, 1.529], [7.141, 14.066, 3.811]], "Se": [[4.629, 7.349, 1.84], [11.146, 12.229, 3.25], [8.969, 7.143, 11.225], [10.381, 1.959, 11.456], [2.026, 12.978, 0.936], [2.016, 11.817, 7.311], [8.78, 7.813, 6.538], [6.439, 4.243, 2.753], [11.472, 7.991, 4.091], [5.821, 12.23, 0.968], [0.074, 2.099, 6.312], [0.691, 3.263, 0.235], [4.425, 1.716, 1.216], [3.082, 13.797, 4.434], [11.191, 4.476, 6.519], [11.053, 1.684, 4.196], [1.9, 6.964, 6.929], [10.762, 12.263, 10.07], [9.391, 10.787, 13.254], [9.078, 3.976, 0.461], [7.646, 0.233, 9.272], [7.213, 1.854, 5.692], [3.74, 13.763, 10.149], [12.049, 4.529, 2.724], [9.58, 0.222, 0.854], [6.344, 9.871, 4.176], [8.259, 7.803, 1.631], [11.024, 0.993, 7.666], [0.594, 10.632, 4.004], [6.863, 1.12, 12.597], [11.981, 11.573, 6.562], [13.517, 9.482, 9.171]]}}, "run_times": ["melt and quench on a learned NEP in LAMMPS, and an anneal on PET-MAD-S 1.6, 6 runs (97 to 103 atoms): 1,210 to 2,367 s each on 4 vCPUs (AMD EPYC).", "r²SCAN+rVV10 relaxation in VASP, 6 runs (97 to 103 atoms): 770 to 1,383 s each on 16 vCPUs (AMD EPYC).", "r²SCAN response to a field in VASP, 3 runs (97 to 103 atoms): 2,400 to 4,786 s each on 16 vCPUs (AMD EPYC).", "r²SCAN+rVV10 force constants in VASP, 3 runs (97 to 103 atoms): 568 to 694 s each on 16 vCPUs (AMD EPYC).", "r²SCAN+rVV10 elastic constants in VASP, 6 runs (97 to 103 atoms): 624 to 983 s each on 16 vCPUs (AMD EPYC, Intel Xeon).", "HSE06 levels in VASP, 4 runs (97 to 103 atoms): 136 to 222 s each on 16 vCPUs (AMD EPYC).", "r²SCAN optical spectrum in VASP, 4 runs (97 to 103 atoms): 350 to 699 s each on 16 vCPUs (AMD EPYC).", "r²SCAN response to a field in VASP, with no result: 86 s on 16 vCPUs (AMD EPYC)."]}